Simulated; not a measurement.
{"series": "Ions by the loss of C5Me5 from M(C5Me5)Me, in the gas", "what_changes": "the central atom, M", "about": "These values are gathered from the members' own records, and the series may have further members that aren't given here. A pair of members is compared in the methods that have both. The methods disagree on it if two put it in opposite orders, each by more than any stated margin, and it's otherwise too close to tell if one is within that margin. Signs are counted likewise. A percentage is null where the mean size is within the margin. Agreement between methods doesn't show that they're right.", "quantities": [{"quantity": "the threshold at 0 K of dissociative attachment, with the electron on what is lost, in eV", "methods_and_checks": ["A threshold is the least energy that an electron has to bring for the parts at rest, with no barrier or resonance calculated, and a negative one means that the step gives out energy. Single points in PySCF, in a triple-zeta basis with diffuse functions (quadruple zeta for CCSD(T)), on ωB97X-D3(BJ) structures, with a shared spin–orbit shift and, unless the value is vertical, zero-point energy. A member may never have been made. Each ion has the lowest form that any start reached. Other isomers weren't searched for, and may lie lower. Thresholds of attachment aren't checked against measurements."], "members": [{"member": "e⁻ + Al(C5Me5)Me → AlMe + C5Me5⁻", "ωB97M-V": 0.52, "PBE0-D3(BJ)": 0.78, "r²SCAN-D4": 0.87, "B2GP-PLYP-D3(BJ)": 0.61}, {"member": "e⁻ + Ga(C5Me5)Me → GaMe + C5Me5⁻", "ωB97M-V": -0.24, "PBE0-D3(BJ)": -0.09, "r²SCAN-D4": -0.01, "B2GP-PLYP-D3(BJ)": -0.08}, {"member": "e⁻ + In(C5Me5)Me → InMe + C5Me5⁻", "ωB97M-V": -0.33, "PBE0-D3(BJ)": -0.25, "r²SCAN-D4": -0.16, "B2GP-PLYP-D3(BJ)": -0.2}], "agreement": {"margin": 0.05, "all methods": {"on_each_member's_sign": {"agree": 2, "disagree": 0, "too_close_to_tell": 1}, "on_each_pair's_order": {"agree": 3, "disagree": 0}}, "PBE0-D3(BJ) against ωB97M-V": {"on_each_member's_sign": {"agree": 3, "disagree": 0}, "on_each_pair's_order": {"agree": 3, "disagree": 0}, "mean_difference": 0.163, "mean_absolute_difference_as_percent_of_the_mean_size": 45.0, "mean_absolute_difference_in_changes_between_members_as_percent_of_their_mean_size": 21.2}, "r²SCAN-D4 against ωB97M-V": {"on_each_member's_sign": {"agree": 2, "disagree": 0, "too_close_to_tell": 1}, "on_each_pair's_order": {"agree": 3, "disagree": 0}, "mean_difference": 0.25, "mean_absolute_difference_as_percent_of_the_mean_size": 68.8, "mean_absolute_difference_in_changes_between_members_as_percent_of_their_mean_size": 21.2}, "B2GP-PLYP-D3(BJ) against ωB97M-V": {"on_each_member's_sign": {"agree": 3, "disagree": 0}, "on_each_pair's_order": {"agree": 3, "disagree": 0}, "mean_difference": 0.127, "mean_absolute_difference_as_percent_of_the_mean_size": 34.9, "mean_absolute_difference_in_changes_between_members_as_percent_of_their_mean_size": 8.2}}}, {"quantity": "the threshold at 0 K of dissociative ionisation, in eV", "methods_and_checks": ["A threshold is the least energy that an electron has to bring for the parts at rest, with no barrier or resonance calculated, and a negative one means that the step gives out energy. Single points in PySCF, in a triple-zeta basis with diffuse functions (quadruple zeta for CCSD(T)), on ωB97X-D3(BJ) structures, with a shared spin–orbit shift and, unless the value is vertical, zero-point energy. A member may never have been made. Each ion has the lowest form that any start reached. Other isomers weren't searched for, and may lie lower. The check that follows covers only the members that are marked as within it. On 16 measured thresholds of dissociative ionisation (of halomethanes, three hydrides and three carbonyls), ωB97M-V is off by a mean of 0.25 eV (2.1%), which passes the limit of 3% that was set beforehand, as do its trends."], "members": [{"member": "e⁻ + Al(C5Me5)Me → AlMe⁺ + C5Me5 + 2 e⁻", "ωB97M-V": 9.52, "PBE0-D3(BJ)": 9.62, "r²SCAN-D4": 9.58, "B2GP-PLYP-D3(BJ)": 9.6}, {"member": "e⁻ + Ga(C5Me5)Me → GaMe⁺ + C5Me5 + 2 e⁻", "ωB97M-V": 8.83, "PBE0-D3(BJ)": 8.82, "r²SCAN-D4": 8.87, "B2GP-PLYP-D3(BJ)": 8.99}, {"member": "e⁻ + In(C5Me5)Me → InMe⁺ + C5Me5 + 2 e⁻", "ωB97M-V": 8.34, "PBE0-D3(BJ)": 8.24, "r²SCAN-D4": 8.26, "B2GP-PLYP-D3(BJ)": 8.44}], "agreement": {"margin": 0.05, "all methods": {"on_each_member's_sign": {"agree": 3, "disagree": 0}, "on_each_pair's_order": {"agree": 3, "disagree": 0}}, "PBE0-D3(BJ) against ωB97M-V": {"on_each_member's_sign": {"agree": 3, "disagree": 0}, "on_each_pair's_order": {"agree": 3, "disagree": 0}, "mean_difference": -0.00333, "mean_absolute_difference_as_percent_of_the_mean_size": 0.8, "mean_absolute_difference_in_changes_between_members_as_percent_of_their_mean_size": 16.9}, "r²SCAN-D4 against ωB97M-V": {"on_each_member's_sign": {"agree": 3, "disagree": 0}, "on_each_pair's_order": {"agree": 3, "disagree": 0}, "mean_difference": 0.00667, "mean_absolute_difference_as_percent_of_the_mean_size": 0.7, "mean_absolute_difference_in_changes_between_members_as_percent_of_their_mean_size": 11.9}, "B2GP-PLYP-D3(BJ) against ωB97M-V": {"on_each_member's_sign": {"agree": 3, "disagree": 0}, "on_each_pair's_order": {"agree": 3, "disagree": 0}, "mean_difference": 0.113, "mean_absolute_difference_as_percent_of_the_mean_size": 1.3, "mean_absolute_difference_in_changes_between_members_as_percent_of_their_mean_size": 6.8}}}]}